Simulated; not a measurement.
{"formula": "TiSbTe4", "space_group": "C2/m", "property": "electric field gradients and quadrupole couplings", "method": {"name": "r²SCAN+rVV10", "program": "dft", "known_error": "In our tests on 74 crystals, 83 quadrupole couplings of various elements lay typically 10% from the measured ones, and within 25% four times in five, though small ones can be far off."}, "notes": ["The gradients are for atoms at rest. Vzz is the tensor's principal value of largest size. A coupling is the size of eQVzz/h, for the isotope's tabulated quadrupole moment Q (Stone, IAEA, INDC(NDS)-0833, 2021). A site's number counts its element's sites in the structure's order.", "Spin–orbit coupling is left out, which can move the gradients at and beside Sb and Te. In our tests it moved some heavy elements' by next to nothing, and Bi's in Bi₂Se₃ by over half."], "caution": "Some of these results are doubtful; see the notes after them.", "structure": {"cell": {"a": 14.406, "b": 3.9, "c": 7.326, "beta": 118.63}, "sites": [["Ti", "2a", 0, 0, 0], ["Sb", "2d", 0, 0.5, 0.5], ["Te", "4i", 0.1356, 0, 0.8283], ["Te", "4i", 0.3713, 0, 0.7221]], "relaxed_in": "r²SCAN+rVV10", "starting_structure": "a calculated one from the Alexandria database"}, "values": {"sites": {"Ti": {"Vzz_1e21_V_per_m2": 1.38, "asymmetry": 0.23, "isotope": "49Ti", "quadrupole_coupling_size_MHz": 8.22, "highest_NQR_line_MHz": 1.75}, "Sb": {"Vzz_1e21_V_per_m2": 5.2, "asymmetry": 0.78, "Vzz_axis": "at 52° to its shortest bond (to Te)", "isotope": "121Sb", "quadrupole_coupling_size_MHz": 68.3, "highest_NQR_line_MHz": 18.7}, "Te1": {"Vzz_1e21_V_per_m2": -30.4, "asymmetry": 0.63}, "Te2": {"Vzz_1e21_V_per_m2": 21.5, "asymmetry": 0.58}}}, "ground_state": {"method": "r²SCAN+rVV10", "program": "dft", "energy_above_hull_meV_per_atom": 50, "magnetic_order": "none"}, "notes_on_the_results": {"notes": ["By Löwdin's projections, Sb's p orbital along the axis of Vzz holds 0.90 electrons, and the two across it 0.95 each on average. These counts move charge from anions to cations, so they compare only between sites with like neighbours, and to about 0.03 electron. In our tests an imbalance of under 0.2 electron followed the gradient poorly.", "At Ti, Te1 and Te2, a coarser mesh of k-points may change the gradient by up to a quarter, or by 0.04 × 10²¹ V/m² where it is small."]}, "run_times": {"this_property": ["r²SCAN+rVV10 single point with electric field gradients, 2 runs (6 atoms): 15 s (1,080 k-points) and 27 s (2,304 k-points) on 16 vCPUs (AMD EPYC).", "r²SCAN+rVV10 single point (6 atoms, 512 k-points): 14 s on 16 vCPUs (AMD EPYC).", "Together these used 15 vCPU-minutes."]}}